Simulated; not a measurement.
{"formula": "SrLaCuSbO6", "space_group": "Pc", "property": "refractive index and optical absorption", "method": {"name": "r²SCAN by independent particles, moved to HSE06's gap, without excitons, local fields, phonons or spin–orbit coupling", "program": "dft", "known_error": "We have no test on magnets, and in our tests on 54 other crystals with direct gaps over 1.2 eV, it missed the refractive index measured below the gap by 3% on average."}, "notes": ["The onsets share the error of HSE06's gap. In our tests on nine magnetic oxides of copper, HSE06's gap was always wider than the measured one, by 1.4 eV on average.", "The remaining notes are on the crystal's structure and ground state.", "r²SCAN can choose the wrong magnetic order, or give one to a crystal that really has none."], "caution": "Some of these results are doubtful; see the notes after them.", "values": {"refractive_index_at_long_wavelengths": 1.98, "electronic_permittivity": 3.92, "refractive_index_at_589_nm": 2.02, "refractive_index_at_589_nm_by_polarisation": {"at 51° from c": 1.97, "at 35° from a": 2.04, "at 30° from b": 2.05}, "birefringence_at_long_wavelengths": 0.069, "birefringence_at_589_nm": 0.084, "abbe_number": 31, "onset_of_direct_absorption_at_1_per_μm_eV": 3.83, "onset_above_band_gap_eV": 0.13, "onset_of_direct_absorption_at_10_per_μm_eV": 4.24, "direct_absorption_at_589_nm_per_μm": 0, "efficiency_of_an_ideal_solar_cell_0.5_μm_thick_by_direct_absorption_percent": 0.2}, "structure": {"cell": {"a": 5.488, "b": 5.5, "c": 10.092, "beta": 122.23}, "sites": [["Sr", "2a", 0, 0.224, 0], ["La", "2a", 0.4642, 0.2813, 0.495], ["Cu", "2a", 0.238, 0.2484, 0.7496], ["Sb", "2a", 0.7344, 0.2496, 0.2478], ["O", "2a", 0.0073, 0.4743, 0.7945], ["O", "2a", 0.0647, 0.034, 0.292], ["O", "2a", 0.4164, 0.4755, 0.2073], ["O", "2a", 0.475, 0.0363, 0.7016], ["O", "2a", 0.5781, 0.2673, 0.0226], ["O", "2a", 0.8741, 0.2394, 0.4723]], "relaxed_in": "r²SCAN", "starting_structure": "a calculated one from the Materials Project"}, "ground_state": {"method": "r²SCAN", "program": "dft", "energy_above_hull_meV_per_atom": 31, "magnetic_order": "antiferromagnetic"}, "notes_on_the_results": {"notes": ["Every transition is moved up by 2.40 eV, which makes the least direct gap 3.82 eV, as in HSE06. The band gap in HSE06 is 3.69 eV, and without phonons nothing is absorbed between the two.", "The transition across r²SCAN's least direct gap is forbidden or nearly so: its Kane energy 2|p|²/m is under 0.01 eV. No transition at that point up to 3.0 eV higher has a mean Kane energy of 1 eV.", "The polarisations' onsets lie close together: their spread, from where one reaches 1 per μm to where all do, is 0.03 eV.", "Up to 11 eV, the mean ε₂, smoothed, has peaks of 1.4 at 4.3 eV and 1.9 at 5.5 eV.", "The shift exceeds the gap that it corrects, so the strength of the absorption near the edge is uncertain. Where that absorption is strong, the index is uncertain too, even at long wavelengths. In a magnet one shift for all transitions is crude, and those within an ion's own shell, which colour many such crystals, are missing. If p, d or f levels of Sb form a band edge, spin–orbit coupling mixes them, which can brighten a weak or forbidden transition, though not one that parity forbids. r²SCAN misplaces the f levels of La, so the transitions from or to them are unreliable.", "The remaining notes are on the crystal's structure and ground state.", "Without a U, the gap in r²SCAN of a compound with moments on an open d shell can be several times too narrow."]}, "run_times": {"this_property": ["HSE06 single point with band energies (40 atoms, 18 k-points, bands at 8 k-points, spin-polarised): 2.9 min on 32 vCPUs (AMD EPYC).", "r²SCAN single point with independent-particle optics, 2 runs (40 atoms, 96 k-points, spin-polarised): 3.5 min (1 k-point for the optics, 119 empty bands) and 2.9 h (181 empty bands) on 16 vCPUs (AMD EPYC).", "Together these used 49 vCPU-hours."]}}